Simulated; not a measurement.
{"formula": "LaRhZn11", "space_group": "C2/m", "property": "Bader charges", "method": {"name": "r²SCAN, with Bader's analysis of the density", "program": "our DFT code", "known_error": "In our tests on over 100 crystals, our DFT code's and VASP's mean charges of an element differed by 0.01 e in the median, and by about 0.3 e at most, in perchlorates, where our DFT code's match a calculation with all the electrons."}, "notes": ["Sites are numbered by element in the order of the structure's list, and are given only where an element's atoms differ by 0.05 e or more.", "A Bader charge is not an oxidation state: in a salt it's usually smaller, and in an alloy it also counts how the atoms share the space.", "Our own script averages the atoms' charges, and gives any maximum of the density on a bond between two like atoms of a non-metal or metalloid to those atoms.", "Electrons between the atoms, as in an electride, count as an atom's unless the density has a maximum there."], "structure": {"cell": {"a": 5.06, "b": 12.727, "c": 6.824, "beta": 111.38}, "sites": [["La", "2a", 0, 0, 0], ["Rh", "2c", 0, 0, 0.5], ["Zn", "2d", 0, 0.5, 0.5], ["Zn", "4e", 0.25, 0.25, 0], ["Zn", "8j", 0.1153, 0.386, 0.2283], ["Zn", "8j", 0.1605, 0.176, 0.3594]], "relaxed_in": "r²SCAN", "starting_structure": "a calculated one from the Alexandria database"}, "values": {"mean_charges_e": {"La": 1.41, "Rh": -0.89, "Zn": -0.05}, "charges_of_unlike_sites_e": {"Zn1": 0.05, "Zn2": -0.17, "Zn3": -0.07, "Zn4": 0.01}, "mean_basin_volumes_Å3": {"La": 21.7, "Rh": 18.4, "Zn": 14.9}}, "ground_state": {"method": "r²SCAN", "program": "our DFT code", "energy_above_hull_meV_per_atom": 43, "magnetic_order": "none"}, "run_times": {"this_property": ["Our DFT code, r²SCAN single point with Bader charges (13 atoms, 450 k-points): 18 s on 16 vCPUs (AMD EPYC)."]}}